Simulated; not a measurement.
{"material": "TaTe₂ on c-BN(110)", "family": "contacts to nitride semiconductors", "design": {"semiconductor": "c-BN", "face": "(110)", "contact": "TaTe2"}, "name": "TaTe₂ on c-BN(110)", "semiconductor": "c-BN", "semiconductor_face": "(110)", "contact": "TaTe2", "contact_structure": "relaxed from COD 2310358", "contact_space_group": "C2/m", "spin": "none, so any magnetic order is left out", "terminating_element": null, "segregated_element": null, "method": "Periodic cells of alternating semiconductor and contact, each with two interfaces and its own orientation of the contact, which takes the strain. The learned potential PET-MAD chose each cell's endings and arrangement. Our DFT code then relaxed all but the semiconductor's middle in r²SCAN (PAW, 480 eV). A barrier joins r²SCAN's Fermi level to the bulk's HSE06 band edges through the electrostatic potential in that middle, with spin–orbit coupling in the valence edge. It and the interface energy are means of the cell's two interfaces. The interface energy is against the bulk semiconductor and the strained contact, whose strain energy is the learned potential's, at the chemical potentials given, which are in the middle of any range that is left free, and against the pure element for any added atoms. That with no reservoir has each cell at the potentials that favour it least, of those that the two crystals allow. A relaxation has settled once its forces are under 0.12 eV/Å and the next step promises under 0.03 eV, or once they are under 0.35 eV/Å and two steps have gained under 0.03 eV.", "check_against_measurements": {"summary": "This method failed its comparison with measurements on such contacts. Against published electron barriers of 13 contacts on GaN and AlN, it was 1.16 eV off (root mean square), though studies of n-type and p-type layers differ by more than that among themselves. Within one study, the difference between two contacts was 1.00 eV off, which is worse than the 0.42 eV of predicting none. AlGaN₂, BN, most compounds and interface energies are unchecked. That comparison came before the search was made to favour stoichiometric faces, and a rerun of most of its cases was still worse than predicting none. The calculated gaps of GaN and AlN are 3.15 and 5.61 eV, against a measured 3.43 (Liu et al., MRS Proceedings) and 6.02 (Physical Review B 82, 075208, 2010). So these values are this method's, and aren't known to be a real contact's.", "properties": {}}, "notes": ["every interface is clean and at 0 K; the search lets the outer 3 to 4 Å of each crystal mix, which for a reactive metal can take up most or all of the contact, as that may be only 11 Å thick", "the search is short and can miss the lowest arrangement, and the barriers have no image lowering or band bending", "the k-mesh is shifted to leave out the zone's centre, so states at a band's very edge aren't sampled; a negative barrier means that the Fermi level lies in the band, and its size is rough", "VASP supplied the band edges' small steps from the k-mesh to the true extrema, and the spin–orbit shift", "in choosing the cells, any more or less N than a stoichiometric face has was priced at whichever end of the semiconductor's range of chemical potentials favours it least"], "caution": "Some of these results are doubtful; see the notes after them.", "electron_barrier_eV": 2.73, "hole_barrier_eV": 3.05, "hse06_band_gap_eV": 5.78, "interface_energy_J_per_m2": 3.34, "interface_energy_with_no_reservoir_J_per_m2": 3.34, "values_are": "means over the cells", "cells_without_a_result": 0, "barrier_standard_error_eV": 0.22, "barrier_standard_error_is": "from these cells' scatter", "chemical_potentials_against_the_elements_eV": {"B": -1.32, "N": -1.32, "Ta": -0.63, "Te": -0.32}, "cells": [{"contact_face": "(001)", "contact_strains_percent": [5.7, -6.7], "area_angstrom2": 55.4, "formula": "B96N96Ta14Te28", "electron_barrier_eV": 2.95, "hole_barrier_eV": 2.84, "interface_energy_J_per_m2": 3.31, "k_mesh": [4, 4, 1], "largest_force_eV_per_angstrom": 0.294, "relaxation_settled": true, "thickest_mixed_layer_angstrom": 0.0, "contact_atoms": 42, "contact_atoms_over_3.6_angstrom_from_the_semiconductors": 30, "structure_from_the_learned_potential": {"lattice_angstrom": [[2.555, 7.227, 0.0], [-7.665, 0.0, 0.0], [-1.172, 1.434, 42.025]], "species": ["Ta", "Ta", "Te", "Te", "Te", "Te", "Ta", "Te", "Te", "Ta", "N", "B", "N", "B", "N", "N", "N", "N", "B", "B", "B", "B", "N", "N", "B", "B", "N", "N", "B", "B", "B", "N", "B", "N", "N", "B", "N", "B", "N", "N", "B", "N", "N", "B", "B", "B", "B", "N", "N", "B", "B", "B", "N", "N", "B", "N", "B", "N", "N", "B", "B", "N", "B", "B", "N", "B", "B", "N", "N", "N", "N", "N", "N", "N", "N", "N", "B", "B", "B", "B", "B", "B", "N", "N", "N", "N", "N", "N", "B", "B", "B", "B", "B", "B", "N", "N", "N", "N", "N", "N", "B", "B", "B", "B", "B", "B", "N", "N", "N", "N", "N", "N", "B", "B", "B", "B", "B", "B", "N", "N", "N", "N", "N", "N", "B", "B", "B", "B", "B", "B", "N", "N", "N", "N", "N", "N", "B", "B", "B", "B", "B", "B", "N", "B", "B", "B", "N", "N", "N", "N", "B", "B", "B", "N", "N", "N", "B", "N", "B", "B", "N", "B", "B", "N", "N", "B", "B", "B", "B", "B", "N", "N", "N", "N", "N", "B", "B", "N", "N", "N", "B", "B", "B", "B", "N", "N", "B", "N", "N", "B", "B", "B", "B", "B", "N", "N", "N", "N", "N", "B", "B", "N", "Ta", "Te", "Te", "Ta", "Te", "Te", "Te", "Te", "Ta", "Ta", "Te", "Te", "Te", "Te", "Te", "Te", "Ta", "Ta", "Te", "Te", "Ta", "Ta", "Te", "Te", "Ta", "Ta", "Te", "Te", "Te", "Te", "Te", "Te"], "cartesian_positions_angstrom": [[-1.588, 1.35, -15.128], [-6.144, 1.366, -15.038], [-0.008, 3.588, -14.724], [-3.842, 2.991, -14.303], [-2.01, 0.754, -12.295], [-5.696, 0.763, -12.249], [-0.026, 2.571, -12.222], [-5.872, 4.702, -11.782], [-1.771, 4.714, -11.78], [-3.827, 2.839, -11.438], [0.0, 2.564, -9.703], [1.296, 5.561, -9.557], [-5.068, 2.596, -9.568], [-1.296, 5.563, -9.548], [-2.596, 2.604, -9.564], [0.0, 6.29, -9.551], [-5.093, 6.335, -9.502], [-2.574, 6.329, -9.49], [-1.283, 1.919, -9.376], [-6.383, 1.919, -9.376], [-3.829, 1.84, -9.303], [-3.836, 5.664, -9.335], [1.274, 4.482, -8.371], [-1.286, 4.48, -8.363], [-0.006, 3.632, -8.354], [0.002, 7.173, -8.33], [-3.839, 4.498, -8.342], [-1.286, 0.883, -8.313], [-5.115, 3.618, -8.314], [-0.001, 0.006, -8.301], [-2.56, 3.624, -8.309], [-6.382, 0.901, -8.293], [-5.11, -0.018, -8.277], [-3.83, 0.833, -8.247], [-0.009, 2.719, -7.05], [1.281, 5.409, -7.024], [-5.105, 2.714, -7.019], [-1.278, 5.404, -7.018], [-2.565, 2.71, -7.023], [0.003, 6.294, -7.018], [-1.287, 1.816, -6.998], [-5.112, 6.32, -7.006], [-2.557, 6.308, -6.992], [-6.388, 1.827, -6.994], [-3.835, 5.421, -6.98], [-3.833, 1.796, -6.973], [-0.001, 3.618, -5.744], [-1.28, 0.902, -5.749], [1.28, 4.507, -5.756], [-5.108, 3.612, -5.737], [-2.556, -0.01, -5.743], [-2.554, 3.61, -5.735], [-1.279, 4.508, -5.75], [-3.834, 4.508, -5.737], [-0.005, -0.002, -5.736], [-6.39, 0.902, -5.748], [-5.108, -0.006, -5.726], [-3.833, 0.897, -5.734], [-0.002, 2.714, -4.475], [-1.273, 1.808, -4.462], [1.276, 5.416, -4.466], [-5.107, 2.711, -4.471], [-6.389, 1.811, -4.465], [-1.284, 5.417, -4.463], [-2.551, 2.708, -4.467], [-3.828, 1.805, -4.46], [-3.834, 5.419, -4.457], [-0.004, 6.314, -4.473], [-5.113, 6.32, -4.469], [-2.562, 6.32, -4.462], [-1.278, 4.517, -3.194], [-3.832, 0.903, -3.194], [1.278, 4.517, -3.194], [-1.278, 0.903, -3.194], [-3.832, 4.517, -3.194], [-6.387, 0.903, -3.194], [-2.555, 0.0, -3.194], [-2.555, 3.613, -3.194], [-7.665, 0.0, -3.194], [0.0, 3.613, -3.194], [-5.11, 0.0, -3.194], [-5.11, 3.613, -3.194], [0.0, 6.323, -1.916], [-2.555, 2.71, -1.916], [-5.11, 6.323, -1.916], [0.0, 2.71, -1.916], [-2.555, 6.323, -1.916], [-5.11, 2.71, -1.916], [-1.278, 1.807, -1.916], [-1.278, 5.42, -1.916], [-6.387, 1.807, -1.916], [1.278, 5.42, -1.916], [-3.832, 1.807, -1.916], [-3.832, 5.42, -1.916], [-1.278, 0.903, -0.639], [-1.278, 4.517, -0.639], [-6.387, 0.903, -0.639], [1.278, 4.517, -0.639], [-3.832, 0.903, -0.639], [-3.832, 4.517, -0.639], [0.0, 3.613, -0.639], [0.0, 7.227, -0.639], [-5.11, 3.613, -0.639], [-5.11, 7.227, -0.639], [-2.555, 3.613, -0.639], [-2.555, 7.227, -0.639], [0.0, 2.71, 0.639], [0.0, 6.323, 0.639], [-5.11, 2.71, 0.639], [-5.11, 6.323, 0.639], [-2.555, 2.71, 0.639], [-2.555, 6.323, 0.639], [1.278, 5.42, 0.639], [-1.278, 1.807, 0.639], [-3.832, 5.42, 0.639], [-6.387, 1.807, 0.639], [-1.278, 5.42, 0.639], [-3.832, 1.807, 0.639], [1.278, 4.517, 1.916], [-1.278, 0.903, 1.916], [-3.832, 4.517, 1.916], [-6.387, 0.903, 1.916], [-1.278, 4.517, 1.916], [-3.832, 0.903, 1.916], [-7.665, 0.0, 1.916], [0.0, 3.613, 1.916], [-5.11, 0.0, 1.916], [-5.11, 3.613, 1.916], [-2.555, 0.0, 1.916], [-2.555, 3.613, 1.916], [-5.11, 6.323, 3.194], [0.0, 2.71, 3.194], [-2.555, 6.323, 3.194], [-5.11, 2.71, 3.194], [0.0, 6.323, 3.194], [-2.555, 2.71, 3.194], [-6.387, 1.807, 3.194], [1.278, 5.42, 3.194], [-3.832, 1.807, 3.194], [-3.832, 5.42, 3.194], [-1.278, 1.807, 3.194], [-1.278, 5.42, 3.194], [-3.832, 0.905, 4.466], [-2.558, -0.002, 4.462], [-5.109, 0.006, 4.454], [-2.557, 3.611, 4.46], [-1.28, 0.898, 4.467], [-1.28, 4.511, 4.467], [-3.834, 4.517, 4.472], [-6.392, 0.902, 4.467], [-0.001, -0.002, 4.462], [0.002, 3.614, 4.465], [-5.113, 3.616, 4.469], [1.275, 4.516, 4.478], [-2.56, 6.32, 5.732], [-2.558, 2.703, 5.736], [-3.837, 1.805, 5.732], [-0.003, 6.317, 5.75], [-1.275, 1.807, 5.732], [-1.28, 5.411, 5.736], [-0.004, 2.714, 5.751], [-3.834, 5.408, 5.748], [-6.393, 1.813, 5.734], [-5.114, 2.71, 5.754], [-5.114, 6.31, 5.746], [1.272, 5.408, 5.757], [-5.12, 0.009, 6.976], [-2.548, 0.003, 6.987], [-2.56, 3.607, 6.982], [-0.002, -0.002, 6.987], [-3.836, 0.892, 6.996], [-1.271, 0.9, 7.007], [-6.398, 0.911, 7.007], [-1.285, 4.509, 7.023], [-3.84, 4.504, 7.032], [-5.117, 3.606, 7.034], [-0.009, 3.606, 7.033], [1.269, 4.499, 7.057], [-2.56, 6.31, 8.288], [-2.562, 2.661, 8.29], [-1.292, 5.424, 8.298], [-3.828, 5.429, 8.3], [-3.843, 1.795, 8.294], [-1.277, 1.796, 8.31], [-0.005, 6.28, 8.321], [-5.118, 6.282, 8.331], [-6.391, 1.815, 8.331], [-5.108, 2.698, 8.347], [-0.011, 2.697, 8.35], [1.27, 5.396, 8.36], [-5.116, 0.186, 9.297], [-2.562, 0.17, 9.312], [-0.002, 0.176, 9.318], [-2.555, 3.707, 9.337], [-3.836, 0.828, 9.515], [-1.287, 0.819, 9.528], [-6.389, 0.831, 9.55], [-1.329, 4.514, 9.546], [-3.787, 4.506, 9.541], [-5.073, 3.66, 9.604], [-0.05, 3.664, 9.597], [1.269, 4.481, 9.699], [-2.56, 4.589, 11.412], [-0.589, 2.64, 11.708], [-4.568, 2.648, 11.728], [1.268, 4.77, 11.922], [-0.675, 6.579, 12.34], [-4.419, 6.567, 12.317], [-2.577, 4.297, 14.314], [1.265, 3.761, 14.562], [-4.845, 5.925, 15.136], [-0.303, 5.94, 15.21], [-1.253, 0.92, 15.337], [-5.048, 0.459, 15.332], [-0.632, 4.645, 17.573], [-4.382, 5.032, 17.611], [-3.068, 1.853, 18.381], [0.77, 1.49, 18.31], [-1.477, -0.384, 17.832], [-4.648, -0.336, 17.934], [1.308, 5.694, 20.496], [-2.487, 6.079, 20.581], [-7.321, 0.636, 20.828], [-2.857, 0.652, 20.838], [-1.218, 2.787, 21.549], [-5.071, 2.343, 21.534], [-1.406, 1.86, 24.301], [-4.609, 1.881, 24.321], [-6.85, 0.168, 23.595], [-3.055, -0.254, 23.587], [0.804, 3.697, 24.451], [-3.077, 4.079, 24.449], [-1.142, 0.554, 26.771], [-5.024, 0.986, 26.853]]}, "structure_relaxed_in_r2scan": {"lattice_angstrom": [[2.555, 7.227, 0.0], [-7.665, 0.0, 0.0], [-1.243, 1.594, 42.001]], "species": ["Ta", "Ta", "Te", "Te", "Te", "Te", "Ta", "Te", "Te", "Ta", "N", "B", "N", "B", "N", "N", "N", "N", "B", "B", "B", "B", "N", "N", "B", "B", "N", "N", "B", "B", "B", "N", "B", "N", "N", "B", "N", "B", "N", "N", "B", "N", "N", "B", "B", "B", "B", "N", "N", "B", "B", "B", "N", "N", "B", "N", "B", "N", "N", "B", "B", "N", "B", "B", "N", "B", "B", "N", "N", "N", "N", "N", "N", "N", "N", "N", "B", "B", "B", "B", "B", "B", "N", "N", "N", "N", "N", "N", "B", "B", "B", "B", "B", "B", "N", "N", "N", "N", "N", "N", "B", "B", "B", "B", "B", "B", "N", "N", "N", "N", "N", "N", "B", "B", "B", "B", "B", "B", "N", "N", "N", "N", "N", "N", "B", "B", "B", "B", "B", "B", "N", "N", "N", "N", "N", "N", "B", "B", "B", "B", "B", "B", "N", "B", "B", "B", "N", "N", "N", "N", "B", "B", "B", "N", "N", "N", "B", "N", "B", "B", "N", "B", "B", "N", "N", "B", "B", "B", "B", "B", "N", "N", "N", "N", "N", "B", "B", "N", "N", "N", "B", "B", "B", "B", "N", "N", "B", "N", "N", "B", "B", "B", "B", "B", "N", "N", "N", "N", "N", "B", "B", "N", "Ta", "Te", "Te", "Ta", "Te", "Te", "Te", "Te", "Ta", "Ta", "Te", "Te", "Te", "Te", "Te", "Te", "Ta", "Ta", "Te", "Te", "Ta", "Ta", "Te", "Te", "Ta", "Ta", "Te", "Te", "Te", "Te", "Te", "Te"], "cartesian_positions_angstrom": [[-1.506, 1.398, -15.062], [-6.135, 1.405, -14.953], [0.043, 3.674, -14.722], [-3.821, 3.063, -14.294], [-1.967, 0.797, -12.231], [-5.727, 0.776, -12.162], [-0.017, 2.647, -12.198], [-5.88, 4.804, -11.785], [-1.766, 4.808, -11.789], [-3.833, 2.913, -11.518], [-0.002, 2.595, -9.69], [1.298, 5.571, -9.571], [-5.061, 2.588, -9.584], [-1.294, 5.571, -9.572], [-2.604, 2.594, -9.591], [0.0, 6.312, -9.548], [-5.088, 6.353, -9.51], [-2.574, 6.347, -9.494], [-1.28, 1.904, -9.417], [-6.388, 1.907, -9.408], [-3.831, 1.851, -9.291], [-3.835, 5.67, -9.361], [1.286, 4.485, -8.367], [-1.288, 4.486, -8.367], [-0.002, 3.643, -8.372], [0.004, 7.185, -8.335], [-3.833, 4.504, -8.35], [-1.284, 0.897, -8.31], [-5.104, 3.632, -8.338], [-0.002, 0.014, -8.321], [-2.562, 3.63, -8.329], [-6.387, 0.914, -8.287], [-5.116, -0.006, -8.294], [-3.832, 0.85, -8.253], [0.0, 2.72, -7.05], [1.277, 5.408, -7.039], [-5.105, 2.718, -7.028], [-1.277, 5.408, -7.039], [-2.556, 2.71, -7.022], [0.006, 6.302, -7.013], [-1.275, 1.816, -7.017], [-5.112, 6.321, -7.006], [-2.562, 6.312, -6.997], [-6.388, 1.826, -7.01], [-3.837, 5.425, -7.001], [-3.831, 1.806, -6.987], [-0.006, 3.617, -5.76], [-1.276, 0.904, -5.752], [1.276, 4.51, -5.752], [-5.114, 3.612, -5.748], [-2.551, -0.009, -5.749], [-2.559, 3.61, -5.743], [-1.285, 4.511, -5.753], [-3.837, 4.513, -5.743], [-0.002, -0.005, -5.746], [-6.389, 0.905, -5.751], [-5.112, -0.008, -5.74], [-3.832, 0.897, -5.738], [0.002, 2.71, -4.476], [-1.277, 1.807, -4.472], [1.279, 5.42, -4.472], [-5.114, 2.71, -4.467], [-6.389, 1.803, -4.473], [-1.275, 5.419, -4.472], [-2.56, 2.704, -4.465], [-3.838, 1.802, -4.466], [-3.831, 5.422, -4.465], [0.002, 6.321, -4.469], [-5.109, 6.324, -4.466], [-2.553, 6.323, -4.464], [-1.278, 4.517, -3.194], [-3.832, 0.903, -3.194], [1.278, 4.517, -3.194], [-1.278, 0.903, -3.194], [-3.832, 4.517, -3.194], [-6.387, 0.903, -3.194], [-2.555, 0.0, -3.194], [-2.555, 3.613, -3.194], [-7.665, 0.0, -3.194], [0.0, 3.613, -3.194], [-5.11, 0.0, -3.194], [-5.11, 3.613, -3.194], [0.0, 6.323, -1.916], [-2.555, 2.71, -1.916], [-5.11, 6.323, -1.916], [0.0, 2.71, -1.916], [-2.555, 6.323, -1.916], [-5.11, 2.71, -1.916], [-1.278, 1.807, -1.916], [-1.278, 5.42, -1.916], [-6.387, 1.807, -1.916], [1.278, 5.42, -1.916], [-3.832, 1.807, -1.916], [-3.832, 5.42, -1.916], [-1.278, 0.903, -0.639], [-1.278, 4.517, -0.639], [-6.387, 0.903, -0.639], [1.278, 4.517, -0.639], [-3.832, 0.903, -0.639], [-3.832, 4.517, -0.639], [0.0, 3.613, -0.639], [0.0, 7.227, -0.639], [-5.11, 3.613, -0.639], [-5.11, 7.227, -0.639], [-2.555, 3.613, -0.639], [-2.555, 7.227, -0.639], [0.0, 2.71, 0.639], [0.0, 6.323, 0.639], [-5.11, 2.71, 0.639], [-5.11, 6.323, 0.639], [-2.555, 2.71, 0.639], [-2.555, 6.323, 0.639], [1.278, 5.42, 0.639], [-1.278, 1.807, 0.639], [-3.832, 5.42, 0.639], [-6.387, 1.807, 0.639], [-1.278, 5.42, 0.639], [-3.832, 1.807, 0.639], [1.278, 4.517, 1.916], [-1.278, 0.903, 1.916], [-3.832, 4.517, 1.916], [-6.387, 0.903, 1.916], [-1.278, 4.517, 1.916], [-3.832, 0.903, 1.916], [-7.665, 0.0, 1.916], [0.0, 3.613, 1.916], [-5.11, 0.0, 1.916], [-5.11, 3.613, 1.916], [-2.555, 0.0, 1.916], [-2.555, 3.613, 1.916], [-5.11, 6.323, 3.194], [0.0, 2.71, 3.194], [-2.555, 6.323, 3.194], [-5.11, 2.71, 3.194], [0.0, 6.323, 3.194], [-2.555, 2.71, 3.194], [-6.387, 1.807, 3.194], [1.278, 5.42, 3.194], [-3.832, 1.807, 3.194], [-3.832, 5.42, 3.194], [-1.278, 1.807, 3.194], [-1.278, 5.42, 3.194], [-3.833, 0.902, 4.464], [-2.553, -0.001, 4.47], [-5.114, 0.003, 4.463], [-2.554, 3.62, 4.462], [-1.276, 0.903, 4.465], [-1.274, 4.52, 4.47], [-3.835, 4.521, 4.473], [-6.392, 0.905, 4.465], [-0.001, -0.003, 4.47], [0.002, 3.615, 4.474], [-5.111, 3.614, 4.474], [1.279, 4.518, 4.479], [-2.55, 6.325, 5.737], [-2.55, 2.717, 5.735], [-3.828, 1.81, 5.74], [-0.002, 6.319, 5.754], [-1.274, 1.806, 5.745], [-1.277, 5.413, 5.752], [-0.002, 2.716, 5.752], [-3.829, 5.421, 5.75], [-6.39, 1.814, 5.744], [-5.107, 2.711, 5.752], [-5.112, 6.314, 5.753], [1.274, 5.413, 5.768], [-5.111, 0.023, 6.982], [-2.551, 0.012, 7.0], [-2.555, 3.615, 7.003], [0.004, 0.009, 7.0], [-3.833, 0.917, 7.007], [-1.27, 0.907, 7.015], [-6.388, 0.921, 7.009], [-1.278, 4.513, 7.025], [-3.834, 4.512, 7.019], [-5.111, 3.608, 7.05], [0.003, 3.615, 7.046], [1.281, 4.51, 7.062], [-2.555, 6.321, 8.281], [-2.552, 2.685, 8.306], [-1.288, 5.435, 8.318], [-3.819, 5.434, 8.315], [-3.838, 1.824, 8.328], [-1.265, 1.821, 8.332], [0.006, 6.284, 8.32], [-5.105, 6.295, 8.33], [-6.39, 1.839, 8.352], [-5.108, 2.713, 8.347], [-0.0, 2.721, 8.344], [1.286, 5.402, 8.39], [-5.111, 0.181, 9.311], [-2.55, 0.165, 9.326], [0.006, 0.172, 9.34], [-2.552, 3.72, 9.367], [-3.828, 0.83, 9.504], [-1.278, 0.83, 9.517], [-6.38, 0.848, 9.529], [-1.325, 4.525, 9.553], [-3.779, 4.526, 9.555], [-5.076, 3.68, 9.612], [-0.032, 3.675, 9.612], [1.274, 4.487, 9.694], [-2.548, 4.658, 11.484], [-0.54, 2.676, 11.692], [-4.582, 2.698, 11.699], [1.24, 4.839, 12.081], [-0.694, 6.673, 12.384], [-4.415, 6.639, 12.312], [-2.591, 4.238, 14.37], [1.247, 3.864, 14.621], [-4.731, 6.0, 15.142], [-0.405, 6.007, 15.244], [-1.272, 0.942, 15.329], [-5.055, 0.64, 15.357], [-0.636, 4.637, 17.581], [-4.432, 5.077, 17.599], [-3.078, 1.932, 18.317], [0.785, 1.548, 18.287], [-1.563, -0.349, 17.85], [-4.648, -0.328, 17.934], [1.361, 5.766, 20.536], [-2.428, 5.769, 20.587], [-6.886, 0.53, 20.702], [-3.063, 0.549, 20.636], [-1.146, 2.431, 21.575], [-4.956, 2.423, 21.547], [-1.309, 2.056, 24.506], [-4.793, 2.05, 24.444], [-6.9, 0.243, 23.605], [-3.071, 0.082, 23.546], [0.756, 3.985, 24.468], [-3.08, 4.188, 24.409], [-1.152, 0.699, 26.886], [-5.064, 1.168, 26.921]]}}, {"contact_face": "(001)", "contact_strains_percent": [5.7, -6.7], "area_angstrom2": 55.4, "formula": "B84N84Ta14Te28", "electron_barrier_eV": 2.52, "hole_barrier_eV": 3.27, "interface_energy_J_per_m2": 3.38, "rough_electron_barriers_at_the_semiconductors_upper_and_lower_faces_from_the_field_in_its_middle_eV": [2.81, 2.22], "k_mesh": [4, 4, 1], "largest_force_eV_per_angstrom": 0.389, "relaxation_settled": false, "thickest_mixed_layer_angstrom": 0.0, "contact_atoms": 42, "contact_atoms_over_3.6_angstrom_from_the_semiconductors": 30, "structure_from_the_learned_potential": {"lattice_angstrom": [[2.555, 7.227, 0.0], [-7.665, 0.0, 0.0], [-1.153, 3.332, 39.796]], "species": ["Te", "Te", "Ta", "Ta", "Te", "Te", "Te", "Te", "Ta", "Ta", "N", "N", "N", "N", "N", "N", "B", "B", "B", "B", "B", "B", "N", "N", "B", "N", "N", "N", "B", "B", "B", "B", "N", "B", "N", "N", "N", "N", "N", "B", "N", "B", "B", "B", "B", "B", "N", "N", "B", "N", "N", "N", "N", "B", "B", "B", "B", "B", "N", "N", "N", "N", "N", "N", "B", "B", "B", "B", "B", "B", "N", "N", "N", "N", "N", "N", "B", "B", "B", "B", "B", "B", "N", "N", "N", "N", "N", "N", "B", "B", "B", "B", "B", "B", "N", "N", "N", "N", "N", "N", "B", "B", "B", "B", "B", "B", "N", "N", "N", "N", "N", "N", "B", "B", "B", "B", "B", "B", "N", "N", "N", "N", "N", "N", "B", "B", "B", "B", "B", "B", "B", "N", "N", "B", "B", "N", "N", "B", "B", "N", "B", "N", "B", "B", "N", "B", "B", "N", "N", "N", "N", "B", "N", "B", "N", "B", "B", "N", "B", "N", "B", "B", "B", "N", "N", "N", "B", "B", "B", "B", "B", "N", "N", "N", "N", "N", "N", "B", "Ta", "Ta", "Te", "Te", "Te", "Te", "Te", "Te", "Ta", "Ta", "Te", "Te", "Te", "Te", "Te", "Te", "Ta", "Ta", "Te", "Te", "Ta", "Ta", "Te", "Te", "Ta", "Ta", "Te", "Te", "Te", "Te", "Te", "Te"], "cartesian_positions_angstrom": [[-2.176, 0.477, -14.038], [-1.022, 4.088, -13.97], [-2.086, 6.613, -13.412], [-3.438, 2.794, -13.338], [-0.491, 6.068, -11.066], [-4.188, 7.064, -11.495], [-2.073, 2.378, -10.875], [-5.243, 3.559, -11.239], [-4.589, 0.985, -10.274], [-2.865, 5.025, -10.155], [-1.328, 4.453, -8.312], [-6.346, 0.855, -8.325], [-1.263, 0.81, -8.291], [-3.822, 0.821, -8.28], [1.258, 4.445, -8.309], [-3.828, 4.455, -8.289], [-2.565, 7.188, -8.247], [-5.143, 3.762, -8.115], [-0.014, 3.794, -8.081], [0.026, 0.186, -8.095], [-2.563, 3.69, -8.092], [-2.522, 0.143, -8.08], [-0.009, 2.678, -7.077], [-5.104, 2.679, -7.07], [-6.373, 1.791, -7.076], [-5.097, 6.295, -7.068], [-0.002, 6.279, -7.062], [-2.562, 2.65, -7.048], [-3.844, 1.78, -7.034], [-1.276, 1.783, -7.04], [1.282, 5.407, -7.049], [-1.293, 5.405, -7.02], [-2.555, 6.271, -7.02], [-3.824, 5.41, -7.001], [-6.385, 0.9, -5.765], [-3.838, 0.892, -5.75], [-1.274, 4.499, -5.747], [-1.277, 0.89, -5.747], [1.278, 4.513, -5.751], [-5.112, 3.609, -5.72], [-3.833, 4.498, -5.744], [-5.112, -0.011, -5.732], [-7.659, 0.005, -5.72], [0.004, 3.606, -5.722], [-2.559, -0.003, -5.717], [-2.553, 3.599, -5.711], [-5.114, 2.701, -4.478], [-0.003, 6.318, -4.477], [-6.386, 1.798, -4.469], [-2.555, 6.32, -4.471], [-2.553, 2.7, -4.471], [0.002, 2.7, -4.479], [-5.108, 6.32, -4.479], [1.278, 5.42, -4.461], [-3.834, 1.804, -4.462], [-1.28, 5.418, -4.458], [-1.275, 1.8, -4.46], [-3.83, 5.419, -4.459], [-1.278, 4.517, -3.194], [-3.832, 0.903, -3.194], [1.278, 4.517, -3.194], [-1.278, 0.903, -3.194], [-3.832, 4.517, -3.194], [-6.387, 0.903, -3.194], [-2.555, 0.0, -3.194], [-2.555, 3.613, -3.194], [-7.665, 0.0, -3.194], [0.0, 3.613, -3.194], [-5.11, 0.0, -3.194], [-5.11, 3.613, -3.194], [0.0, 6.323, -1.916], [-2.555, 2.71, -1.916], [-5.11, 6.323, -1.916], [0.0, 2.71, -1.916], [-2.555, 6.323, -1.916], [-5.11, 2.71, -1.916], [-1.278, 1.807, -1.916], [-1.278, 5.42, -1.916], [-6.387, 1.807, -1.916], [1.278, 5.42, -1.916], [-3.832, 1.807, -1.916], [-3.832, 5.42, -1.916], [-1.278, 0.903, -0.639], [-1.278, 4.517, -0.639], [-6.387, 0.903, -0.639], [1.278, 4.517, -0.639], [-3.832, 0.903, -0.639], [-3.832, 4.517, -0.639], [0.0, 3.613, -0.639], [0.0, 7.227, -0.639], [-5.11, 3.613, -0.639], [-5.11, 7.227, -0.639], [-2.555, 3.613, -0.639], [-2.555, 7.227, -0.639], [0.0, 2.71, 0.639], [0.0, 6.323, 0.639], [-5.11, 2.71, 0.639], [-5.11, 6.323, 0.639], [-2.555, 2.71, 0.639], [-2.555, 6.323, 0.639], [1.278, 5.42, 0.639], [-1.278, 1.807, 0.639], [-3.832, 5.42, 0.639], [-6.387, 1.807, 0.639], [-1.278, 5.42, 0.639], [-3.832, 1.807, 0.639], [1.278, 4.517, 1.916], [-1.278, 0.903, 1.916], [-3.832, 4.517, 1.916], [-6.387, 0.903, 1.916], [-1.278, 4.517, 1.916], [-3.832, 0.903, 1.916], [-7.665, 0.0, 1.916], [0.0, 3.613, 1.916], [-5.11, 0.0, 1.916], [-5.11, 3.613, 1.916], [-2.555, 0.0, 1.916], [-2.555, 3.613, 1.916], [-5.11, 6.323, 3.194], [0.0, 2.71, 3.194], [-2.555, 6.323, 3.194], [-5.11, 2.71, 3.194], [0.0, 6.323, 3.194], [-2.555, 2.71, 3.194], [-6.387, 1.807, 3.194], [1.278, 5.42, 3.194], [-3.832, 1.807, 3.194], [-3.832, 5.42, 3.194], [-1.278, 1.807, 3.194], [-1.278, 5.42, 3.194], [-5.114, 3.609, 4.46], [-3.834, 4.51, 4.461], [-3.833, 0.897, 4.47], [-2.553, 3.612, 4.46], [-5.113, -0.0, 4.462], [-6.384, 0.9, 4.478], [-1.28, 4.519, 4.475], [0.004, 3.612, 4.463], [-2.548, -0.006, 4.464], [-1.274, 0.896, 4.476], [0.005, -0.003, 4.475], [1.28, 4.514, 4.483], [-3.837, 1.798, 5.71], [-3.836, 5.417, 5.709], [-5.115, 2.696, 5.74], [-6.389, 1.802, 5.742], [-1.261, 1.805, 5.724], [-2.551, 2.694, 5.748], [-2.562, 6.323, 5.748], [0.003, 6.314, 5.744], [0.01, 2.712, 5.738], [-1.28, 5.429, 5.72], [-5.104, 6.326, 5.764], [1.29, 5.419, 5.76], [-3.828, 4.476, 6.987], [-5.112, 3.616, 7.004], [-2.564, 3.618, 7.018], [-3.838, 0.849, 7.029], [-5.13, 0.004, 7.034], [-6.385, 0.896, 7.074], [0.011, 7.205, 7.051], [0.016, 3.625, 7.044], [-7.633, -0.005, 7.085], [-1.278, 0.874, 7.08], [-1.277, 4.504, 7.047], [1.297, 4.506, 7.08], [-3.843, 1.916, 8.032], [-1.292, 2.001, 8.079], [-6.434, 1.925, 8.251], [-1.227, 5.601, 8.073], [-3.819, 5.429, 8.137], [-2.537, 6.248, 8.291], [0.008, 6.291, 8.286], [-0.041, 2.698, 8.237], [-2.614, 2.635, 8.324], [-5.09, 2.657, 8.271], [-5.024, 6.289, 8.301], [1.308, 5.531, 8.341], [-4.214, 2.998, 10.222], [-3.521, 6.188, 10.227], [1.6, 4.985, 10.634], [-1.873, 4.061, 11.144], [-3.54, 0.343, 11.11], [0.874, 1.529, 10.639], [-4.651, 2.869, 13.111], [-3.628, 6.422, 13.204], [-2.264, 4.166, 14.071], [-3.726, 0.34, 14.043], [0.259, 5.197, 14.121], [-1.189, 1.579, 13.981], [-3.38, 4.367, 16.465], [-5.027, 0.897, 16.379], [-7.684, 3.192, 17.243], [-5.94, 6.695, 17.204], [-0.85, 5.869, 16.684], [-2.393, 1.627, 16.482], [-1.941, 5.999, 19.293], [-2.763, 2.267, 19.24], [0.626, 6.832, 19.808], [-0.395, 3.831, 19.984], [-5.426, 4.574, 20.114], [-7.054, 1.099, 20.076], [-6.752, 5.142, 22.429], [-8.139, 1.316, 22.479], [-3.005, 0.312, 22.41], [-1.591, 3.876, 22.488], [-4.312, 6.221, 23.391], [-5.726, 2.661, 23.424], [-6.992, 5.073, 25.337], [-8.18, 1.366, 25.373]]}, "structure_relaxed_in_r2scan": {"lattice_angstrom": [[2.555, 7.227, 0.0], [-7.665, 0.0, 0.0], [-1.443, 3.53, 39.729]], "species": ["Te", "Te", "Ta", "Ta", "Te", "Te", "Te", "Te", "Ta", "Ta", "N", "N", "N", "N", "N", "N", "B", "B", "B", "B", "B", "B", "N", "N", "B", "N", "N", "N", "B", "B", "B", "B", "N", "B", "N", "N", "N", "N", "N", "B", "N", "B", "B", "B", "B", "B", "N", "N", "B", "N", "N", "N", "N", "B", "B", "B", "B", "B", "N", "N", "N", "N", "N", "N", "B", "B", "B", "B", "B", "B", "N", "N", "N", "N", "N", "N", "B", "B", "B", "B", "B", "B", "N", "N", "N", "N", "N", "N", "B", "B", "B", "B", "B", "B", "N", "N", "N", "N", "N", "N", "B", "B", "B", "B", "B", "B", "N", "N", "N", "N", "N", "N", "B", "B", "B", "B", "B", "B", "N", "N", "N", "N", "N", "N", "B", "B", "B", "B", "B", "B", "B", "N", "N", "B", "B", "N", "N", "B", "B", "N", "B", "N", "B", "B", "N", "B", "B", "N", "N", "N", "N", "B", "N", "B", "N", "B", "B", "N", "B", "N", "B", "B", "B", "N", "N", "N", "B", "B", "B", "B", "B", "N", "N", "N", "N", "N", "N", "B", "Ta", "Ta", "Te", "Te", "Te", "Te", "Te", "Te", "Ta", "Ta", "Te", "Te", "Te", "Te", "Te", "Te", "Ta", "Ta", "Te", "Te", "Ta", "Ta", "Te", "Te", "Ta", "Ta", "Te", "Te", "Te", "Te", "Te", "Te"], "cartesian_positions_angstrom": [[-2.114, 0.566, -13.914], [-0.896, 4.102, -13.901], [-2.059, 6.598, -13.275], [-3.374, 2.904, -13.182], [-0.394, 6.051, -11.071], [-4.194, 7.15, -11.445], [-1.997, 2.491, -10.76], [-5.258, 3.541, -11.083], [-4.497, 0.967, -10.289], [-2.801, 5.217, -10.119], [-1.314, 4.492, -8.282], [-6.365, 0.86, -8.286], [-1.263, 0.835, -8.266], [-3.824, 0.846, -8.263], [1.256, 4.493, -8.288], [-3.82, 4.494, -8.272], [-2.573, 7.2, -8.256], [-5.134, 3.777, -8.176], [-0.004, 3.814, -8.106], [0.016, 0.188, -8.094], [-2.553, 3.699, -8.148], [-2.528, 0.156, -8.097], [-0.007, 2.71, -7.07], [-5.105, 2.709, -7.07], [-6.374, 1.815, -7.085], [-5.101, 6.314, -7.045], [-0.001, 6.309, -7.04], [-2.561, 2.678, -7.045], [-3.846, 1.805, -7.054], [-1.275, 1.809, -7.066], [1.279, 5.432, -7.059], [-1.292, 5.432, -7.031], [-2.558, 6.291, -7.006], [-3.824, 5.427, -7.02], [-6.384, 0.905, -5.753], [-3.84, 0.902, -5.744], [-1.277, 4.508, -5.746], [-1.276, 0.898, -5.744], [1.278, 4.518, -5.74], [-5.112, 3.62, -5.741], [-3.832, 4.507, -5.744], [-5.112, -0.006, -5.742], [-7.659, 0.008, -5.725], [0.003, 3.617, -5.73], [-2.56, 0.008, -5.728], [-2.556, 3.607, -5.729], [-5.114, 2.709, -4.477], [-0.004, 6.32, -4.47], [-6.386, 1.801, -4.478], [-2.556, 6.318, -4.464], [-2.554, 2.699, -4.468], [0.003, 2.706, -4.471], [-5.106, 6.318, -4.468], [1.277, 5.421, -4.469], [-3.838, 1.806, -4.472], [-1.28, 5.414, -4.47], [-1.273, 1.799, -4.474], [-3.83, 5.414, -4.469], [-1.278, 4.517, -3.194], [-3.832, 0.903, -3.194], [1.278, 4.517, -3.194], [-1.278, 0.903, -3.194], [-3.832, 4.517, -3.194], [-6.387, 0.903, -3.194], [-2.555, 0.0, -3.194], [-2.555, 3.613, -3.194], [-7.665, 0.0, -3.194], [0.0, 3.613, -3.194], [-5.11, 0.0, -3.194], [-5.11, 3.613, -3.194], [0.0, 6.323, -1.916], [-2.555, 2.71, -1.916], [-5.11, 6.323, -1.916], [0.0, 2.71, -1.916], [-2.555, 6.323, -1.916], [-5.11, 2.71, -1.916], [-1.278, 1.807, -1.916], [-1.278, 5.42, -1.916], [-6.387, 1.807, -1.916], [1.278, 5.42, -1.916], [-3.832, 1.807, -1.916], [-3.832, 5.42, -1.916], [-1.278, 0.903, -0.639], [-1.278, 4.517, -0.639], [-6.387, 0.903, -0.639], [1.278, 4.517, -0.639], [-3.832, 0.903, -0.639], [-3.832, 4.517, -0.639], [0.0, 3.613, -0.639], [0.0, 7.227, -0.639], [-5.11, 3.613, -0.639], [-5.11, 7.227, -0.639], [-2.555, 3.613, -0.639], [-2.555, 7.227, -0.639], [0.0, 2.71, 0.639], [0.0, 6.323, 0.639], [-5.11, 2.71, 0.639], [-5.11, 6.323, 0.639], [-2.555, 2.71, 0.639], [-2.555, 6.323, 0.639], [1.278, 5.42, 0.639], [-1.278, 1.807, 0.639], [-3.832, 5.42, 0.639], [-6.387, 1.807, 0.639], [-1.278, 5.42, 0.639], [-3.832, 1.807, 0.639], [1.278, 4.517, 1.916], [-1.278, 0.903, 1.916], [-3.832, 4.517, 1.916], [-6.387, 0.903, 1.916], [-1.278, 4.517, 1.916], [-3.832, 0.903, 1.916], [-7.665, 0.0, 1.916], [0.0, 3.613, 1.916], [-5.11, 0.0, 1.916], [-5.11, 3.613, 1.916], [-2.555, 0.0, 1.916], [-2.555, 3.613, 1.916], [-5.11, 6.323, 3.194], [0.0, 2.71, 3.194], [-2.555, 6.323, 3.194], [-5.11, 2.71, 3.194], [0.0, 6.323, 3.194], [-2.555, 2.71, 3.194], [-6.387, 1.807, 3.194], [1.278, 5.42, 3.194], [-3.832, 1.807, 3.194], [-3.832, 5.42, 3.194], [-1.278, 1.807, 3.194], [-1.278, 5.42, 3.194], [-5.115, 3.62, 4.467], [-3.832, 4.517, 4.467], [-3.835, 0.904, 4.469], [-2.551, 3.62, 4.464], [-5.118, 0.004, 4.472], [-6.388, 0.908, 4.481], [-1.277, 4.525, 4.473], [0.003, 3.616, 4.469], [-2.55, 0.001, 4.469], [-1.275, 0.907, 4.476], [0.001, 0.001, 4.476], [1.277, 4.52, 4.48], [-3.835, 1.815, 5.717], [-3.844, 5.423, 5.74], [-5.111, 2.713, 5.74], [-6.392, 1.82, 5.763], [-1.268, 1.822, 5.734], [-2.554, 2.717, 5.739], [-2.57, 6.33, 5.747], [0.008, 6.325, 5.733], [0.003, 2.725, 5.731], [-1.28, 5.443, 5.729], [-5.106, 6.335, 5.748], [1.29, 5.426, 5.771], [-3.836, 4.482, 7.011], [-5.112, 3.619, 7.036], [-2.572, 3.631, 7.04], [-3.84, 0.862, 7.015], [-5.139, 0.01, 7.056], [-6.389, 0.909, 7.065], [0.012, 7.21, 7.064], [0.001, 3.639, 7.057], [-7.641, 0.009, 7.086], [-1.285, 0.892, 7.056], [-1.29, 4.515, 7.031], [1.294, 4.5, 7.073], [-3.842, 1.921, 8.02], [-1.294, 2.01, 8.072], [-6.463, 1.92, 8.296], [-1.238, 5.598, 8.08], [-3.851, 5.426, 8.198], [-2.544, 6.264, 8.291], [-0.002, 6.286, 8.273], [-0.066, 2.722, 8.236], [-2.62, 2.642, 8.296], [-5.086, 2.652, 8.31], [-5.045, 6.304, 8.271], [1.305, 5.551, 8.309], [-4.233, 3.15, 10.247], [-3.381, 6.223, 10.278], [1.639, 5.111, 10.708], [-1.864, 4.08, 11.219], [-3.369, 0.448, 11.065], [0.876, 1.543, 10.624], [-4.65, 2.948, 13.138], [-3.45, 6.458, 13.241], [-2.244, 4.03, 14.128], [-3.602, 0.489, 14.037], [0.232, 5.276, 14.243], [-1.017, 1.564, 14.108], [-3.289, 4.402, 16.491], [-4.91, 0.947, 16.36], [-7.498, 3.299, 17.291], [-5.751, 6.757, 17.199], [-0.713, 5.952, 16.942], [-2.263, 1.638, 16.675], [-2.037, 6.241, 19.371], [-2.811, 2.469, 19.272], [0.58, 7.036, 19.622], [-0.404, 4.125, 19.868], [-5.418, 4.835, 20.213], [-7.06, 1.362, 20.145], [-6.808, 5.297, 22.488], [-8.095, 1.74, 22.53], [-2.928, 0.53, 22.33], [-1.695, 4.191, 22.434], [-4.406, 6.549, 23.445], [-5.664, 2.91, 23.45], [-7.154, 5.325, 25.382], [-8.417, 1.647, 25.401]]}}], "notes_on_the_results": {"notes": ["the relaxation of cell 2 stopped before it had settled, so those values aren't a fully relaxed interface's"]}, "run_times": ["structure search with the learned potential PET-MAD, 2 runs (210 to 234 atoms): 1,129 to 1,371 s each on 16 vCPUs (AMD EPYC).", "r²SCAN relaxation in our DFT code, 2 runs (210 to 234 atoms): 557 to 823 s each on 16 vCPUs (Intel Xeon).", "r²SCAN single point in our DFT code (234 atoms): 1,831 s on 16 vCPUs (Intel Xeon).", "r²SCAN single point in our DFT code (210 atoms): 263 s on 16 vCPUs (AMD EPYC)."]}